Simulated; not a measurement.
{"title": "On fluorinated bixbyite In₂O₃(111), with 3.4 F per nm², one In atom takes 1 OiPr in exchange for the surface's halide", "sort": "ligand exchange", "process": "A model of a step in thermal atomic layer etching. Materials and reagents are varied systematically, so this pair needn't be a known or workable etch.", "surface": "fluorinated bixbyite In₂O₃(111), with 3.4 F per nm². The reacting atom is one of the top In atoms, chosen for its bonds to F. It starts with 3 O and 3 F as neighbours, of which no F is terminal.", "notation": "Each energy is that of its equation's right side less the left, so it's negative where energy is released. What isn't in square brackets is a gas. OiPr is isopropoxide.", "series": [{"series": "On fluorides and fluorinated surfaces, a metal atom takes 1 OiPr in exchange for the surface's halide", "what_changes": "the surface", "here": "fluorinated bixbyite In₂O₃(111), with 3.4 F per nm²"}, {"series": "On fluorinated bixbyite In₂O₃(111), with 3.4 F per nm², one In atom takes 1 of an anionic ligand in exchange for the surface's halide", "what_changes": "the ligand", "here": "OiPr"}, {"series": "On fluorinated bixbyite In₂O₃(111), with 3.4 F per nm², one In atom takes one OiPr after another", "what_changes": "their number", "here": 1}], "method": {"slab": "The slab was cut from the bulk crystal, with 3 trilayers, of which the lowest is held. Some of the top layer's O were each exchanged for two F, at places that were sought with the learned potential PET-MAD and ranked in r²SCAN+rVV10. Its back has the same ending, which is held too. For this record DFT relaxed all but the 43 held atoms of the slab's 126 (In₄₈O₆₆F₁₂), in a periodic cell of 14.32 by 14.32 Å at 120° (1.78 nm²) that is 27.5 Å high.", "dft": "Plane-wave PAW DFT in our DFT code, with a cutoff of 570 eV (around which the plane waves fade out), a 2×2 mesh of k-points shifted from Γ by 0.5 and 0.5 of a step, Gaussian smearing of 0.02 eV and a dipole correction. Each gas is one molecule in a box, at the same cutoff. Structures were converged on r²SCAN+rVV10's own forces, to 0.03 eV/Å unless a doubt says otherwise, by our optimiser, in which a learned potential only chooses the next point. Each energy is then a single point with a search for lower electronic states, magnetic ones included. The values in HSE06-D3(BJ), rev-vdW-DF2, RPBE and ωB97M-V are such single points on r²SCAN+rVV10's structures, and not those methods' own minima or saddles. RPBE has no dispersion term, so can put a state that dispersion binds, as it does a large adsorbed molecule, far too high.", "search": "Each changed surface was searched with the potential PET-MAD-S 1.6, learned from r²SCAN without spin, with D3(BJ) added, in 144 to 576 relaxations from random starts, short hot dynamics, ligands placed anew and hops of anions. Only forms in which every ligand is whole and bonded to the reacting atom, and no other metal atom has moved by over 1.6 Å, were counted. Those counts include a deeper search, from new starts and with more moves of anions, for the surface without its In atom and 3 F. The vacancy was also searched without the limit on moves, which gained 0.1 eV at most. Molecules' shapes and spins were searched with the learned potential OrbMol-v2. DFT relaxed the lowest one or few of each, and its own lowest is given. A lower form may exist."}, "known_errors": ["This sort missed our check against the temperatures at which chlorosilanes and TiCl₄ begin to etch fluoride powders, which tests only an order. Over 17 cases, the energy of an atom's whole removal from one flat face in r²SCAN+rVV10 put 28 of 38 like pairs (74%) in the measured order, where the mark was 75% and chance gives 50%. Those cases rest on seven slabs, and no other ligand or sort of surface was tested.", "A search with twice the effort and another seed led DFT to a form of one of the changed surfaces over 0.1 eV lower in 11 of 46 repeated cases (by up to 1.33 eV). Those repeats were made without any deeper search. On halides, slabs with 1.5 to 2.1 times the atoms changed 12 cases' energies by 0.076 eV on average (2.1% of their mean size), and by at most 0.22. VASP, on the same structures and where it found the same total moments, changed 26 cases' energies by 0.035 eV on average (1.3% of their mean size), and by at most 0.18. A finer k-mesh changed 24 cases' energies by 0.007 eV on average (0.2% of their mean size), and by at most 0.08.", "With two or more ligands on the atom, one search alone can miss a far lower form. ", "Molecules and crystals passed our check of the changes between like cases, against measured or tabulated enthalpies, which include the vibrations that these energies lack. r²SCAN+rVV10's mean errors, with their shares of the enthalpies' mean size, were 0.17 eV (5%) for 19 sublimations of halides, 0.10 eV (9%) for 13 gaseous dimers and adducts, 0.31 eV (33%) for 9 gas reactions that each exchange two to four F for Cl (half of it from InF₃ alone) and 0.33 eV (35%) for 4 reactions that form gaseous acetylacetonates. In the first two groups its values mostly lie above the enthalpies. On r²SCAN+rVV10's structures the four shares were 4, 8, 50 and 52% in HSE06-D3(BJ); 11, 10, 39 and 46% in rev-vdW-DF2; 43, 42, 41 and 53% in RPBE; 4, 5, 35 and 24% in ωB97M-V.", "Energies are electronic ones, extrapolated to no smearing, with no zero-point, thermal or entropy terms and no spin–orbit coupling. They hold for this slab and coverage, and the slab's size wasn't varied for this case.", "These are differences between minima. No barrier was calculated, nor any decomposition of the ligands, and each gas is the one written molecule, though some would condense or form larger ones."], "values": [{"quantity": "energy to take up the last ligand from its acid", "definition": "[the starting surface] + iPrOH → [the surface with 1 OiPr on its In atom and 1 F fewer] + HF", "eV": {"r²SCAN+rVV10": -0.19, "HSE06-D3(BJ)": -0.27, "rev-vdW-DF2": -0.21, "RPBE": 0.42, "ωB97M-V": -0.25}, "agreement": "The 4 methods with dispersion agree on the sign, and span 0.08 eV, or 42% of r²SCAN+rVV10's value. RPBE, without dispersion, has the opposite sign to r²SCAN+rVV10."}, {"quantity": "energy for the atom to leave with its ligands", "definition": "[the surface with 1 OiPr on its In atom and 1 F fewer] → [the surface without its In atom and 3 F] + InF₂(OiPr)", "eV": {"r²SCAN+rVV10": 6.98, "HSE06-D3(BJ)": 6.59, "rev-vdW-DF2": 5.86, "RPBE": 3.74, "ωB97M-V": 7.1}, "agreement": "The 4 methods with dispersion agree on the sign, and span 1.24 eV, or 18% of r²SCAN+rVV10's value. RPBE, without dispersion, has the same sign as r²SCAN+rVV10."}, {"quantity": "energy for the atom to leave as its plain halide", "definition": "[the starting surface] → [the surface without its In atom and 3 F] + InF₃", "eV": {"r²SCAN+rVV10": 6.65, "HSE06-D3(BJ)": 6.17, "rev-vdW-DF2": 5.54, "RPBE": 3.88, "ωB97M-V": 6.68}, "agreement": "The 4 methods with dispersion agree on the sign, and span 1.14 eV, or 17% of r²SCAN+rVV10's value. RPBE, without dispersion, has the same sign as r²SCAN+rVV10."}, {"quantity": "energy of the whole removal from this site", "definition": "[the starting surface] + iPrOH → [the surface without its In atom and 3 F] + InF₂(OiPr) + HF", "eV": {"r²SCAN+rVV10": 6.78, "HSE06-D3(BJ)": 6.32, "rev-vdW-DF2": 5.65, "RPBE": 4.15, "ωB97M-V": 6.86}, "agreement": "The 4 methods with dispersion agree on the sign, and span 1.21 eV, or 18% of r²SCAN+rVV10's value. RPBE, without dispersion, has the same sign as r²SCAN+rVV10."}], "states": {"about": "All of these are r²SCAN+rVV10's, unless a key names another method. An atom's number is its place in the cell, and a bonded neighbour is any atom within about 1.3 times the sum of the covalent radii. A slab's gap and edges are those of the whole thin slab at its k-points, surface states and underside included, so they aren't the material's own. Those points omit Γ, so they can overstate even the slab's gap, and serve only to compare states. Where a molecule has no bound empty level, its LUMO is a state of its box. The dipole is the whole cell's, and is positive where its positive end is on top. Numbers differ from state to state. Positions are those of the reacting atom, its ligands and their bonded neighbours, or of the atoms around a vacancy, with the vacuum along +z.", "each": [{"state": "the starting surface", "formula": "In₄₈O₆₆F₁₂", "bonded_neighbours_Å": {"In102": "O85 2.11, O86 2.11, O84 2.11, F122 2.22, F123 2.22, F121 2.22"}, "bonds_that_tie_it_to_the_surface_Å": {"In102": [2.11, 2.11, 2.11, 2.22, 2.22, 2.22]}, "bader_charges_e": {"In102": 2.03}, "gap_eV": {"r²SCAN+rVV10": 1.99, "HSE06-D3(BJ)": 2.96}, "band_edges_from_the_vacuum_eV": {"r²SCAN+rVV10": {"highest_filled": -7.25, "lowest_empty": -5.26}, "HSE06-D3(BJ)": {"highest_filled": -7.94, "lowest_empty": -4.98}}, "dipole_e_Å": 0.04, "positions_Å": "O84 15.99 0.97 12.30; O85 14.33 -1.93 12.30; O86 12.65 0.96 12.30; In102 14.32 0.00 13.16; F121 14.38 1.89 14.32; F122 12.66 -0.89 14.32; F123 15.92 -0.99 14.32"}, {"state": "the surface with 1 OiPr on its In atom and 1 F fewer", "formula": "In₄₈C₃H₇O₆₇F₁₁", "other_starts_relaxed_by_dft_lie_higher_by_eV": [0.07, 0.07], "bonded_neighbours_Å": {"In102": "O86 2.11, O84 2.12, O85 2.12, O126 2.24, F122 2.23, F121 2.25"}, "bonds_that_tie_it_to_the_surface_Å": {"In102": [2.11, 2.12, 2.12, 2.23, 2.25]}, "ligands'_bonds_to_metal_atoms_Å": ["OiPr: O126–In101 2.42, O126–In102 2.24, O126–In111 2.30"], "rise_from_its_starting_place_Å": 0.02, "bader_charges_e": {"In102": 2.0, "O126": -1.19, "sum over the ligands": -0.61}, "gap_eV": {"r²SCAN+rVV10": 2.01, "HSE06-D3(BJ)": 2.97}, "band_edges_from_the_vacuum_eV": {"r²SCAN+rVV10": {"highest_filled": -6.83, "lowest_empty": -4.82}, "HSE06-D3(BJ)": {"highest_filled": -7.52, "lowest_empty": -4.55}}, "dipole_e_Å": 0.46, "positions_Å": "O84 15.98 0.95 12.31; O85 14.34 -1.93 12.28; O86 12.65 0.96 12.29; In101 12.52 -2.97 13.11; In102 14.31 -0.01 13.18; In111 10.86 0.17 13.47; F121 14.39 1.91 14.33; F122 15.92 -1.01 14.36; O126 12.66 -0.93 14.39; C127 12.78 -1.07 15.84; C128 12.49 0.25 16.51; C129 11.85 -2.17 16.31; H130 13.82 -1.37 16.03; H131 12.62 0.17 17.59; H132 11.45 0.55 16.33; H133 13.15 1.04 16.14; H134 10.82 -1.93 16.05; H135 11.91 -2.28 17.39; H136 12.11 -3.14 15.86"}, {"state": "iPrOH", "formula": "C₃H₈O", "bonded_neighbours_Å": {"H1": "O2 0.96"}, "bader_charges_e": {"H1": 0.55, "O2": -1.11}}, {"state": "HF", "formula": "HF", "bonded_neighbours_Å": {"H1": "F2 0.92"}, "bader_charges_e": {"H1": 0.72, "F2": -0.72}}, {"state": "the surface without its In atom and 3 F", "formula": "In₄₇O₆₆F₉", "other_starts_relaxed_by_dft_lie_higher_by_eV": [0.38, 0.4, 0.47], "bonded_neighbours_Å": {"O86": "In110 2.06, In61 2.08, In100 2.13", "O85": "In109 2.06, In59 2.08, In101 2.13", "O84": "In108 2.06, In60 2.08, In99 2.13", "F120": "In110 2.12, In101 2.21", "F121": "In109 2.12, In99 2.21", "In110": "O86 2.06, O92 2.15, O89 2.15, O117 2.16, F120 2.12", "In109": "O85 2.06, O91 2.15, O88 2.15, O119 2.16, F121 2.12", "In108": "O84 2.06, O90 2.15, O87 2.15, O118 2.16, F122 2.12"}, "gap_eV": {"r²SCAN+rVV10": 1.71, "HSE06-D3(BJ)": 2.71}, "dipole_e_Å": 0.43, "positions_Å": "O84 16.06 0.93 12.23; O85 14.26 -1.97 12.23; O86 12.65 1.04 12.23; In108 16.14 2.71 13.27; In109 15.75 -2.93 13.27; In110 11.07 0.22 13.27; F120 12.13 -1.15 14.48; F121 16.41 -1.32 14.48"}, {"state": "InF₂(OiPr)", "formula": "InC₃H₇OF₂", "bonded_neighbours_Å": {"In1": "F3 1.93, F2 1.95, O4 1.97"}, "bader_charges_e": {"In1": 1.93, "F2": -0.71, "F3": -0.7, "O4": -1.1}, "homo_lumo_gap_eV": {"r²SCAN+rVV10": 3.94, "HSE06-D3(BJ)": 5.07}, "positions_Å": "In1 7.88 8.88 8.25; F2 9.39 10.00 8.74; F3 7.26 9.23 6.45; O4 7.03 7.52 9.40; C5 7.56 7.38 10.72; C6 7.39 8.67 11.51; C7 9.01 6.93 10.68; H8 6.95 6.60 11.17; H9 8.01 9.46 11.07; H10 6.35 8.99 11.49; H11 7.70 8.55 12.55; H12 9.11 6.02 10.09; H13 9.39 6.73 11.68; H14 9.64 7.71 10.25"}, {"state": "InF₃", "formula": "InF₃", "bonded_neighbours_Å": {"In1": "F4 1.92, F3 1.92, F2 1.92"}, "bader_charges_e": {"In1": 2.05, "F4": -0.68}}]}, "run_times": ["r²SCAN+rVV10 relaxation in our DFT code, with the learned potential PET-MAD choosing the steps, 12 runs (122 to 136 atoms): 87 to 659 s each on 16 vCPUs (AMD EPYC, Intel Xeon).", "r²SCAN+rVV10 single point in our DFT code, with a search for lower electronic states, 12 runs (122 to 136 atoms): 194 to 565 s each on 16 vCPUs (AMD EPYC, AMD EPYC 9755).", "search for low forms with the learned potential PET-MAD and D3(BJ), 5 runs (122 to 136 atoms): 1,493 to 3,901 s each on 16 vCPUs (AMD EPYC, Intel Xeon).", "search for low forms with the learned potential PET-MAD and D3(BJ) (126 atoms): 1,986 s on 32 vCPUs (AMD EPYC).", "rev-vdW-DF2 single point in our DFT code, with a search for lower electronic states, 4 runs (122 to 136 atoms): 163 to 285 s each on 16 vCPUs (AMD EPYC).", "RPBE single point in our DFT code, with a search for lower electronic states, 4 runs (122 to 136 atoms): 143 to 189 s each on 16 vCPUs (AMD EPYC).", "HSE06-D3(BJ) single point in our DFT code, with a search for lower electronic states, 2 runs (122 to 126 atoms): 30 to 31 s each on one H200.", "ωB97M-V single point in our DFT code, with a search for lower electronic states, 2 runs (122 to 126 atoms): 99 to 112 s each on one H200.", "HSE06-D3(BJ) single point in our DFT code, with a search for lower electronic states (136 atoms): 854 s on 32 vCPUs (AMD EPYC).", "ωB97M-V single point in our DFT code, with a search for lower electronic states (136 atoms): 3,731 s on 32 vCPUs (Intel Xeon).", "search for a molecule's low forms with the learned potential OrbMol-v2, 4 runs (2 to 14 atoms): 16 to 25 s each on 8 vCPUs (AMD EPYC).", "r²SCAN+rVV10 relaxation of a molecule in our DFT code, with the learned potential OrbMol-v2 choosing the steps, 4 runs (2 to 14 atoms): 12 to 36 s each on 16 vCPUs (AMD EPYC).", "r²SCAN+rVV10 single point of a molecule in our DFT code, with a search for lower electronic states, 4 runs (2 to 14 atoms): 32 to 117 s each on 8 vCPUs (AMD EPYC, Intel Xeon).", "rev-vdW-DF2 single point of a molecule in our DFT code, with a search for lower electronic states, 4 runs (2 to 14 atoms): 18 to 64 s each on 8 vCPUs (AMD EPYC, Intel Xeon).", "RPBE single point of a molecule in our DFT code, with a search for lower electronic states, 4 runs (2 to 14 atoms): 9 to 71 s each on 8 vCPUs (AMD EPYC, Intel Xeon).", "HSE06-D3(BJ) single point of a molecule in our DFT code, with a search for lower electronic states, 3 runs (2 to 12 atoms): 19 to 32 s each on 8 vCPUs (AMD EPYC).", "a run of our DFT code that needed more memory (12 atoms): 41 s on 8 vCPUs (AMD EPYC).", "ωB97M-V single point of a molecule in our DFT code, with a search for lower electronic states (12 atoms): 16 s on one H200.", "ωB97M-V single point of a molecule in our DFT code, with a search for lower electronic states, 2 runs (2 to 4 atoms): 58 to 66 s each on 8 vCPUs (AMD EPYC).", "HSE06-D3(BJ) single point in our DFT code, with a search for lower electronic states (122 atoms): 34 s on one H100.", "ωB97M-V single point in our DFT code, with a search for lower electronic states (122 atoms): 114 s on one H100.", "HSE06-D3(BJ) single point of a molecule in our DFT code, with a search for lower electronic states (14 atoms): 11 s on one H100.", "ωB97M-V single point of a molecule in our DFT code, with a search for lower electronic states (14 atoms): 18 s on one H100."]}